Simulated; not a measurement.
{"formula": "ScCuSn", "space_group": "P6_3mc", "property": "plasma frequency and Fermi velocity", "method": {"name": "r²SCAN", "program": "The DFT code and BoltzTraP2 26.3.1", "known_error": "In our tests on 28 metals, its plasma frequencies missed the measured ones by 13% in the median and were mostly too high, most of all in the magnets Fe and FeSn, at 1.7 and 2.6 times the measured."}, "notes": ["BoltzTraP2 interpolated the bands from 162 irreducible k-points. The sums over the Fermi surface are at 300 K, without spin–orbit coupling. The plasma frequency is Drude's, unscreened. All electrons are taken to have one mean free path λ, which isn't calculated. Correlations that make electrons heavier are left out."], "structure": {"cell": {"a": 4.379, "c": 6.893}, "sites": [["Sc", "2a", 0, 0, 0], ["Cu", "2b", "1/3", "2/3", 0.1644], ["Sn", "2b", "1/3", "2/3", 0.7684]], "relaxed_in": "r²SCAN", "starting_structure": "a calculated one from the Materials Project"}, "values": {"plasma_frequency_eV": 1.98, "rms_fermi_velocity_1e5_m_per_s": 4.44, "resistivity_times_mean_free_path_1e-16_ohm_m2": 60.9, "lowest_plasma_frequency_eV": 1.37, "highest_plasma_frequency_eV": 2.22, "resistivity_times_mean_free_path_along_best_axis_1e-16_ohm_m2": 49.8, "resistivity_times_mean_free_path_along_worst_axis_1e-16_ohm_m2": 109}, "ground_state": {"method": "r²SCAN", "program": "dft", "energy_above_hull_meV_per_atom": 18, "magnetic_order": "none"}, "notes_on_the_results": {"notes": ["The plasma frequency is 2.22 eV in the ab plane and 1.37 along c, with a root mean square of 1.98. On their own k-mesh, these sums have 0.15 states per eV and atom at the Fermi level.", "The resistivity times λ is 49.8 × 10⁻¹⁶ Ω m² in the ab plane and 109 along c, with a harmonic mean of 60.9.", "The remaining notes are on the crystal's structure and ground state.", "The crystal lies 18 meV per atom above another structure of this formula, one built by analogy with a form of ScAuSn, in space group F-43m."]}, "run_times": {"this_property": ["r²SCAN single point with band energies, 2 runs (6 atoms, 486 k-points): 14 s (bands at 64 k-points) and 22 s (bands at 162 k-points) on 4 vCPUs (AMD EPYC).", "r²SCAN single point with band energies (6 atoms, 486 k-points, bands at 320 k-points): 19 s on 16 vCPUs (AMD EPYC).", "BoltzTraP2, band interpolation and Boltzmann transport, 2 runs (6 atoms, 4 bands): 3 s (64 irreducible k-points) and 4 s (162 irreducible k-points) on 4 vCPUs.", "Together these used 7.9 vCPU-minutes."]}}